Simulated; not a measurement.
{"series": "Guests making the same hops into vacancies of amorphous TiSi, in which only the guest changes", "guest": "Al", "host": "amorphous TiSi", "what": "One Al atom on a site of Ti, hopping into a vacancy of that site's element beside it. A real glass needn't diffuse by vacancies, which can close up, above all when it's warm.", "method": "Plane-wave PAW DFT in our DFT code, in neutral cells at the host's own lattice, with a Gaussian smearing of 0.1 eV and no vibrational terms. r²SCAN relaxed the atoms to about 0.025 eV/Å, and ran climbing-image elastic bands to 0.06, at the one k-point (¼, ¼, ¼) and without the program's default test that a top has only one unstable direction. Its energies are single points with a search for lower electronic states, on a shifted 2×2×2 mesh, with a smooth cutoff centred on 510 eV, and are extrapolated to no smearing. PBEsol and RPBE have the same structures, scaled to the host's volume in that functional, with no relaxation or search of their own, so a very low barrier can come out negative. They start from r²SCAN's state, or for a foreign guest from V to Ni afresh, with a moment on it.", "search": "The learned potential PET-MAD-S 1.6 tried 24 random vacancies, each with up to three of its nearest like atoms. 23 stayed open at both ends of a hop with a barrier, and each took its easiest such hop. r²SCAN ran 12 of them for the host's own atom, and these are among those that it confirmed. So they aren't a fair sample of all its sites, and probably favour that atom over a guest. A guest starts from that atom's band. The potential also relaxed three bowed paths for it, and r²SCAN ran the lowest that went another way, if that was about as low. Other neighbours' hops, and the vacancy's way back round the guest, weren't tried.", "definitions": "The substitution energy is that of exchanging a host atom for the guest, with both elements as reservoirs. It and the binding count from any lower state to which the host relaxed once its atom was put back (host_settled_by_eV). A vacancy's formation energy is against its own element too. The binding is positive where the guest makes the vacancy cheaper to form. The barrier is the path's top over its start. The activation over the host's own atom is the guest's barrier, less that atom's on the same hop and less the binding. An element's reference is its crystal, relaxed in each functional: face-centred cubic Al; hexagonal close-packed Ti. A rate is (kT/h) exp(−barrier/kT), with that prefactor assumed, for a guest that is already at the start. It ignores the hop back, and so is no rate of diffusion. Neighbours lie within 0.45 Å of the sum of the two covalent radii. Charges and volumes are Bader's, and are null where the program warned of unstable basins at or beside the guest, and for Be, whose charges proved erratic. Moments are Hirshfeld's, and in a host that is otherwise no magnet a small one on the cell alone may be an artefact. atoms_near lists those within 3.6 Å of the guest, by their x, y and z from it in Å. band is at the one k-point, and gives each image's distance of the guest from its start in Å, and its energy in eV. Of the other bands, an unfinished one was usually stopped as too high, so its top is no saddle, and one to no well ends under 0.05 eV below its top. band's_warnings are the program's own codes. estimated_change_at_a_relaxed_volume_eV comes from the pressures and the bulk modulus, and isn't included in any value.", "lab_check": "This sort of host hasn't been checked. In metallic glasses, changes between guests in the main method's mean activation over the host's own atom missed those in measured activation energies of diffusion by 105% of their size.", "known_errors": "Sites differ, and one guest's barriers in one host scatter by a median 60% of their mean. A missed path leaves a barrier too high. Twice as many bowed paths from another seed moved 48 barriers by a mean of 0.000 eV (0.0% of their mean size). Going from the one k-point to the mesh moved 1309 barriers of voids and vacancies by a mean of 0.05 eV (5% of their mean size), and a 3×3×3 mesh then moved 16 voids' barriers by a mean of 0.02 eV (1% of their mean size). VASP's r²SCAN, on the same structures, differed from 23 barriers by a mean of 0.005 eV (0.5% of their mean size). The test of a top's order left 13 voids' barriers unchanged, 12 of them in metallic glasses. Three more, in trial cells of nitrides, gave no comparison, as the repeat found a lower start. No larger cell was tried.", "the_host": {"cells": "3 periodic cells with no surface, chosen from four or five for a low energy and no strong Bragg peak, though so small a cell can be partly ordered or demixed. Learned potentials quenched them from the melt (NEP89, under 1 GPa, at about 2, 10 and 30 K/ps). The learned PET-MAD-S 1.6 annealed each briefly and kept whichever of 450 or more local disturbances, swaps of unlike atoms among them, lowered it, and r²SCAN relaxed it to about zero stress. Such a glass can still settle further, and a deposited film can be more porous, less pure or crystalline.", "atoms_in_a_cell": {"Si": 54, "Ti": 54}, "in_r²SCAN_without_spin": {"density_g_cm3": 4.21, "one_cell's_rough_bulk_modulus_GPa": 140, "states_at_the_Fermi_level_per_eV_and_atom": 0.58, "mean_Bader_charges_e": {"Si": -1.16, "Ti": 1.16}}}, "over_the_hops": {"on_Ti_sites": {"substitution_energy_eV": {"count": 4, "mean": {"r²SCAN": 1.22, "PBEsol": 1.11, "RPBE": 1.08}, "r²SCAN's_range": [0.81, 1.76], "r²SCAN's_standard_error": 0.22, "methods'_agreement_beyond_0.05_eV": {"on_each_member's_sign": {"agree": 4, "disagree": 0}, "on_each_pair's_order": {"agree": 6, "disagree": 0}}}, "binding_to_the_vacancy_eV": {"count": 3, "mean": {"r²SCAN": -0.29, "PBEsol": -0.26, "RPBE": -0.26}, "r²SCAN's_range": [-0.32, -0.26], "r²SCAN's_standard_error": 0.02, "methods'_agreement_beyond_0.05_eV": {"on_each_member's_sign": {"agree": 3, "disagree": 0}, "on_each_pair's_order": {"agree": 0, "disagree": 0, "too_close_to_tell": 3}}}, "barrier_eV": {"count": 3, "mean": {"r²SCAN": 0.22, "PBEsol": 0.26, "RPBE": 0.2}, "r²SCAN's_range": [0.18, 0.25], "r²SCAN's_standard_error": 0.02, "methods'_agreement_beyond_0.05_eV": {"on_each_member's_sign": {"agree": 3, "disagree": 0}, "on_each_pair's_order": {"agree": 1, "disagree": 0, "too_close_to_tell": 2}}}, "activation_over_the_host's_own_atom_eV": {"count": 2, "mean": {"r²SCAN": -0.44, "PBEsol": -0.51, "RPBE": -0.4}, "r²SCAN's_range": [-0.61, -0.28], "r²SCAN's_standard_error": 0.17, "methods'_agreement_beyond_0.05_eV": {"on_each_member's_sign": {"agree": 2, "disagree": 0}, "on_each_pair's_order": {"agree": 1, "disagree": 0}}}}}, "hops": [{"hop": 1, "cell": 1, "between_sites_of": "Ti", "barrier_eV": {"r²SCAN": 0.25, "PBEsol": 0.29, "RPBE": 0.23}, "end_over_start_eV": {"r²SCAN": -0.04, "PBEsol": -0.02, "RPBE": -0.04}, "substitution_energy_eV": {"r²SCAN": 0.81, "PBEsol": 0.74, "RPBE": 0.69}, "binding_to_the_vacancy_eV": {"r²SCAN": -0.26, "PBEsol": -0.23, "RPBE": -0.24}, "activation_over_the_host's_own_atom_eV": {"r²SCAN": -0.28, "PBEsol": -0.31, "RPBE": -0.23}, "barrier_of_the_host's_own_atom_eV": {"r²SCAN": 0.79, "PBEsol": 0.83, "RPBE": 0.7}, "vacancy's_formation_energy_with_no_guest_eV": {"r²SCAN": 2.57, "PBEsol": 2.69, "RPBE": 2.38}, "log10_of_the_hop's_rate_per_s": {"100 °C": {"r²SCAN": 9.5, "PBEsol": 9.0, "RPBE": 9.8, "spread": 0.8}, "400 °C": {"r²SCAN": 11.3, "PBEsol": 11.0, "RPBE": 11.4, "spread": 0.4}}, "in_r²SCAN": {"with_no_vacancy": {"distance_from_the_site_Å": 0.3, "neighbours": {"Si": {"count": 2, "shortest_Å": 2.58, "mean_Å": 2.64}, "Ti": {"count": 6, "shortest_Å": 2.66, "mean_Å": 2.82}}, "charge_e": 0.73, "volume_Å³": 12.2, "moment_μB": 0.0}, "at_the_start": {"neighbours": {"Si": {"count": 1, "shortest_Å": 2.73, "mean_Å": 2.73}, "Ti": {"count": 5, "shortest_Å": 2.76, "mean_Å": 2.87}}, "charge_e": 0.81, "volume_Å³": 12.8, "moment_μB": 0.0, "atoms_near": "Si -1.07 1.53 2.00; Ti -1.38 -1.53 -1.83; Si 1.91 -1.59 1.26; Si 2.16 1.54 -0.87; Ti 1.68 1.34 1.78; Si 0.37 -2.74 -0.39; Si -1.73 -2.00 1.06; Ti -0.03 1.77 -2.28; Ti -0.18 -0.79 2.82; Ti -2.89 0.37 0.69; Si -1.64 2.62 -0.43; Si -2.52 0.74 -1.85; Si 0.44 -0.48 -3.33; Ti 0.69 3.47 0.22"}, "at_the_top": {"neighbours": {"Si": {"count": 4, "shortest_Å": 2.58, "mean_Å": 2.63}, "Ti": {"count": 3, "shortest_Å": 2.65, "mean_Å": 2.71}}, "charge_e": 1.15, "volume_Å³": 11.6, "moment_μB": 0.0, "atoms_near": "Si -0.42 -2.53 0.29; Si 1.15 -1.43 1.83; Si 1.65 1.98 -0.38; Ti -2.02 -1.19 -1.23; Ti 1.26 1.17 2.04; Si -0.18 -0.10 -2.73; Ti -0.64 2.16 -1.69; Si -1.21 1.90 2.32; Si -2.44 -1.59 1.76; Si -3.09 1.15 -1.11; Si 2.12 -2.77 -0.14; Ti 0.87 -2.41 -2.38; Ti -0.84 -0.42 3.44"}, "moving_most_across_the_top": "the guest", "at_the_end": {"neighbours": {"Si": {"count": 4, "shortest_Å": 2.5, "mean_Å": 2.64}, "Ti": {"count": 4, "shortest_Å": 2.79, "mean_Å": 2.95}}, "charge_e": 1.4, "volume_Å³": 10.3, "moment_μB": 0.0}, "jump_Å": 2.74, "neighbours_left_behind": 5, "other_atoms_that_moved_over_1_Å": [], "band": [[0.0, 0.0], [0.1, 0.05], [0.2, 0.09], [0.6, 0.18], [1.0, 0.29], [1.6, 0.11], [2.2, -0.05], [2.7, -0.07]], "moved_with_spin": false, "rise_in_the_cell's_pressure_from_start_to_top_GPa": 0.19, "estimated_change_at_a_relaxed_volume_eV": {"barrier": 0.0}}}, {"hop": 2, "cell": 1, "between_sites_of": "Ti", "no_binding": "The guest's places with and without the vacancy are 1.2 Å apart, so the difference between two sites might count as binding.", "doubts": ["At the start, the guest lies over 1 Å from its place in the hop of the host's own atom.", "Some of these results are doubtful; see the notes after them."], "barrier_eV": {"r²SCAN": 0.24, "PBEsol": 0.31, "RPBE": 0.21}, "end_over_start_eV": {"r²SCAN": 0.24, "PBEsol": 0.34, "RPBE": 0.22}, "substitution_energy_eV": {"r²SCAN": 1.76, "PBEsol": 1.62, "RPBE": 1.56}, "barrier_of_the_host's_own_atom_eV": {"r²SCAN": 0.69, "PBEsol": 0.48, "RPBE": 0.59}, "vacancy's_formation_energy_with_no_guest_eV": {"r²SCAN": 2.22, "PBEsol": 2.21, "RPBE": 2.04}, "log10_of_the_hop's_rate_per_s": {"100 °C": {"r²SCAN": 9.6, "PBEsol": 8.7, "RPBE": 10.0, "spread": 1.3}, "400 °C": {"r²SCAN": 11.3, "PBEsol": 10.8, "RPBE": 11.6, "spread": 0.8}}, "in_r²SCAN": {"with_no_vacancy": {"distance_from_the_site_Å": 0.3, "neighbours": {"Si": {"count": 5, "shortest_Å": 2.52, "mean_Å": 2.61}, "Ti": {"count": 4, "shortest_Å": 2.79, "mean_Å": 2.96}}, "charge_e": 1.6, "volume_Å³": 7.9, "moment_μB": 0.0}, "at_the_start": {"neighbours": {"Si": {"count": 5, "shortest_Å": 2.55, "mean_Å": 2.62}, "Ti": {"count": 3, "shortest_Å": 2.74, "mean_Å": 2.79}}, "charge_e": 1.56, "volume_Å³": 8.6, "moment_μB": 0.0, "atoms_near": "Si 0.86 2.24 -0.88; Si 0.32 0.00 -2.56; Si 0.75 -2.24 1.08; Si 1.30 -0.27 2.28; Si -2.09 1.19 1.28; Ti 0.22 2.05 1.80; Ti -0.06 -2.33 -1.46; Si -2.28 -1.59 -0.04; Ti -1.20 -0.84 2.48; Ti 2.98 1.51 0.88; Si -1.99 -0.46 -2.90; Ti -1.77 3.09 -0.41"}, "at_the_top": {"neighbours": {"Si": {"count": 5, "shortest_Å": 2.5, "mean_Å": 2.59}, "Ti": {"count": 3, "shortest_Å": 2.72, "mean_Å": 2.9}}, "charge_e": 1.47, "volume_Å³": 8.8, "moment_μB": 0.0, "atoms_near": "Si -0.89 0.20 -2.32; Si -0.77 -1.98 1.36; Si -0.38 2.47 -0.50; Si 0.12 -0.15 2.65; Si 2.50 -0.82 0.65; Ti -1.18 -2.14 -1.21; Ti 1.82 1.65 1.22; Si 2.18 0.96 -1.52; Si 1.37 -2.36 -1.01; Ti -0.91 2.21 2.16; Ti 1.16 -0.95 -3.26"}, "moving_most_across_the_top": "Si, 2.5 Å from the guest", "at_the_end": {"neighbours": {"Si": {"count": 6, "shortest_Å": 2.48, "mean_Å": 2.62}, "Ti": {"count": 2, "shortest_Å": 2.72, "mean_Å": 2.73}}, "charge_e": 1.5, "volume_Å³": 8.5, "moment_μB": 0.0}, "jump_Å": 1.44, "neighbours_left_behind": 3, "other_atoms_that_moved_over_1_Å": [], "band": [[0.0, 0.0], [0.1, 0.0], [0.3, 0.04], [0.4, 0.08], [0.7, 0.14], [0.8, 0.17], [1.0, 0.21], [1.2, 0.24], [1.2, 0.24], [1.3, 0.24], [1.4, 0.23]], "moved_with_spin": false, "rise_in_the_cell's_pressure_from_start_to_top_GPa": 0.3, "estimated_change_at_a_relaxed_volume_eV": {"barrier": 0.02}}, "notes_on_the_results": {"doubts": ["The end lies under 0.05 eV below the top, on the band or in the single points, so the guest may fall straight back."]}}, {"hop": 3, "cell": 2, "between_sites_of": "Ti", "no_barrier": "From both sites the guest relaxed to within 1 Å of one place, so it makes no hop between them.", "binding_to_the_vacancy_eV": {"r²SCAN": -0.32, "PBEsol": -0.27, "RPBE": -0.26}, "barrier_of_the_host's_own_atom_eV": {"r²SCAN": 1.09, "PBEsol": 1.05, "RPBE": 1.0}, "vacancy's_formation_energy_with_no_guest_eV": {"r²SCAN": 1.97, "PBEsol": 2.03, "RPBE": 1.84}, "in_r²SCAN": {"with_no_vacancy": {"distance_from_the_site_Å": 0.1, "neighbours": {"Si": {"count": 4, "shortest_Å": 2.54, "mean_Å": 2.67}, "Ti": {"count": 8, "shortest_Å": 2.81, "mean_Å": 3.02}}, "charge_e": 1.05, "volume_Å³": 11.2, "moment_μB": 0.0}, "at_the_start": {"neighbours": {"Si": {"count": 3, "shortest_Å": 2.59, "mean_Å": 2.67}, "Ti": {"count": 5, "shortest_Å": 2.77, "mean_Å": 3.0}}, "charge_e": 1.18, "volume_Å³": 11.2, "moment_μB": 0.0, "atoms_near": "Si 2.11 0.29 -1.48; Si -1.22 -1.36 -1.92; Si -2.02 1.86 0.24; Ti 1.04 0.30 2.55; Ti -2.74 -0.53 -0.05; Si -1.38 -0.86 2.34; Si 2.39 1.43 0.64; Si -1.17 1.87 -1.97; Ti 2.81 -1.20 0.59; Ti 0.31 2.95 1.08; Ti 1.30 -2.01 -2.07; Ti 0.25 0.32 -3.25; Si -1.09 1.75 2.85; Ti 1.26 2.78 -1.78; Si 1.25 -3.31 0.37"}}}, {"hop": 4, "cell": 3, "between_sites_of": "Ti", "barrier_eV": {"r²SCAN": 0.18, "PBEsol": 0.19, "RPBE": 0.17}, "end_over_start_eV": {"r²SCAN": -0.26, "PBEsol": -0.1, "RPBE": -0.19}, "substitution_energy_eV": {"r²SCAN": 1.42, "PBEsol": 1.27, "RPBE": 1.24}, "binding_to_the_vacancy_eV": {"r²SCAN": -0.3, "PBEsol": -0.28, "RPBE": -0.28}, "activation_over_the_host's_own_atom_eV": {"r²SCAN": -0.61, "PBEsol": -0.71, "RPBE": -0.57}, "barrier_of_the_host's_own_atom_eV": {"r²SCAN": 1.08, "PBEsol": 1.18, "RPBE": 1.02}, "vacancy's_formation_energy_with_no_guest_eV": {"r²SCAN": 2.47, "PBEsol": 2.56, "RPBE": 2.29}, "log10_of_the_hop's_rate_per_s": {"100 °C": {"r²SCAN": 10.5, "PBEsol": 10.3, "RPBE": 10.5, "spread": 0.2}, "400 °C": {"r²SCAN": 11.8, "PBEsol": 11.7, "RPBE": 11.8, "spread": 0.1}}, "in_r²SCAN": {"with_no_vacancy": {"distance_from_the_site_Å": 0.5, "neighbours": {"Si": {"count": 3, "shortest_Å": 2.62, "mean_Å": 2.66}, "Ti": {"count": 4, "shortest_Å": 2.83, "mean_Å": 2.99}}, "charge_e": 1.0, "volume_Å³": 12.3, "moment_μB": 0.0}, "at_the_start": {"neighbours": {"Si": {"count": 3, "shortest_Å": 2.56, "mean_Å": 2.66}, "Ti": {"count": 3, "shortest_Å": 2.87, "mean_Å": 3.02}}, "charge_e": 1.17, "volume_Å³": 12.3, "moment_μB": 0.0, "cell's_moment_μB": 0.8, "atoms_near": "Si 0.09 -1.03 2.34; Si 1.94 1.87 0.21; Si -1.24 -2.20 -1.02; Si -1.55 -0.28 -2.31; Ti -1.97 0.61 2.00; Ti 1.04 -2.77 0.04; Si 1.92 -1.26 -2.03; Si -2.65 1.49 -0.46; Ti 3.22 -0.28 0.04; Ti 0.88 1.48 2.77; Ti -1.83 -2.36 1.51; Si 0.35 0.66 -3.32; Si 0.85 2.77 -1.90; Si -3.48 -0.75 0.37"}, "at_the_top": {"neighbours": {"Si": {"count": 2, "shortest_Å": 2.51, "mean_Å": 2.54}, "Ti": {"count": 2, "shortest_Å": 2.7, "mean_Å": 2.83}}, "charge_e": 1.22, "volume_Å³": 12.4, "moment_μB": 0.0, "atoms_near": "Si 2.37 0.83 0.07; Si -2.43 0.53 -0.62; Ti -1.85 -0.42 1.92; Si 0.40 -1.93 2.04; Si 1.17 1.66 -1.99; Ti 1.22 0.55 2.64; Si -1.17 -1.39 -2.57; Si -0.91 1.99 2.42; Si -0.89 -3.18 -1.14; Ti -1.28 1.38 -3.05; Si -3.12 -1.76 0.13"}, "moving_most_across_the_top": "the guest", "at_the_end": {"neighbours": {"Si": {"count": 5, "shortest_Å": 2.61, "mean_Å": 2.65}, "Ti": {"count": 3, "shortest_Å": 2.83, "mean_Å": 2.93}}, "charge_e": 1.54, "volume_Å³": 9.8, "moment_μB": 0.0}, "jump_Å": 2.69, "neighbours_left_behind": 4, "other_atoms_that_moved_over_1_Å": [], "band": [[0.0, 0.0], [0.3, 0.04], [0.7, 0.15], [1.1, 0.2], [1.4, 0.17], [2.1, -0.02], [2.5, -0.22], [2.7, -0.29]], "other_bands'_tops_eV": ["0.20"], "moved_with_spin": false, "rise_in_the_cell's_pressure_from_start_to_top_GPa": 0.12, "estimated_change_at_a_relaxed_volume_eV": {"barrier": 0.0}}}], "run_times": ["r²SCAN relaxations and elastic bands in our DFT code, for a hop into a vacancy, 8 runs (107 atoms): 18 to 33 s each on one H200.", "searches for lower electronic states, and single points in r²SCAN, PBEsol and RPBE, in our DFT code, 14 runs (107 to 108 atoms): 27 to 126 s each on one H200.", "a search for paths on the learned potential PET-MAD-S 1.6, 4 runs (107 atoms): 49 to 738 s each on 4 vCPUs (AMD EPYC, Intel Xeon).", "r²SCAN relaxations in our DFT code, of a guest on the host's site, 4 runs (108 atoms): 118 to 188 s each on 8 vCPUs (AMD EPYC, Intel Xeon).", "r²SCAN relaxation of an element's crystal in our DFT code, 2 runs (1 to 2 atoms): 6 to 12 s each on 8 vCPUs (AMD EPYC).", "PBEsol relaxation of an element's crystal in our DFT code, 2 runs (1 to 2 atoms): 5 to 8 s each on 8 vCPUs (AMD EPYC).", "RPBE relaxation of an element's crystal in our DFT code, 2 runs (1 to 2 atoms): 6 to 8 s each on 8 vCPUs (AMD EPYC).", "searches for lower electronic states, and single points in r²SCAN, PBEsol and RPBE, in our DFT code (108 atoms): 35 s on one H100."]}